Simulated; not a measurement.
{"formula": "V5CrRu2", "space_group": "I4/mmm", "property": "relaxed structure and formation energy", "method": {"name": "r²SCAN", "program": "dft", "known_error": "On magnetic metals in our tests, it missed measured formation enthalpies by 0.08 eV per atom and volumes by 2% on average. Its competing phases and elements may have used any of our builds. Put on one zero, their energies agreed within 0.13 meV per atom in nine of ten, but about one magnetic run in fifty ended in another state."}, "notes": ["A learned potential took the relaxation's first steps, and DFT finished it. No distortion of lower symmetry was looked for, except any that an order of spins or orbitals brings, so the crystal may be unstable against one.", "The hull is built from a list of measured and predicted phases of these elements, in the same method. Most of those were relaxed by a learned potential and then loosely by DFT, which in a few left the potential's cell as it was.", "In our tests the cohesive energies of 22 transition metals missed by 0.4 eV per atom on average, and a compound carries its elements' errors in proportion.", "The states at the Fermi level are averaged over about 0.1 eV.", "A label such as V1 counts that element's sites, in the structure's order.", "The formation energy is relative to bcc V, antiferromagnetic bcc Cr and hcp Ru.", "Our list of phases has no other structure of this formula, so none was compared.", "r²SCAN puts the magnetic metals Cr, Fe and Co too low in energy beside many of their compounds, so one that has been made can seem unstable, most of all where that element is among its competing phases. In our tests, the formation energies of CoSb, Co₂P, Zr₂Co, HfCo₂, FeGe, FeSi and Cr₃Si lay about 0.1 to 0.2 eV per atom above measured ones, but those of Pt's alloys with Cr or Fe (CrPt₃, FePt, FePt₃ and Fe₃Pt) lay about as far below.", "r²SCAN can give a metal moments that are too large, or that the real one lacks, and can choose the wrong order."], "structure": {"cell": {"a": 4.181, "c": 11.905}, "sites": [["V", "2a", 0, 0, 0], ["V", "8g", 0, 0.5, 0.1215], ["Cr", "2b", 0, 0, 0.5], ["Ru", "4e", 0, 0, 0.2505]], "relaxed_in": "r²SCAN", "before_relaxation": {"source": "a calculated one from the Alexandria database", "space_group": "I4/mmm", "cell": {"a": 4.197, "c": 11.97}, "sites": [["V", "2a", 0, 0, 0], ["V", "8g", 0, 0.5, 0.1204], ["Cr", "2b", 0, 0, 0.5], ["Ru", "4e", 0, 0, 0.2503]]}}, "values": {"formation_energy_eV_per_atom": -0.294, "energy_above_hull_meV_per_atom": 22, "cohesive_energy_eV_per_atom": 5.22, "band_gap_eV": 0.0, "states_at_fermi_level_per_eV_per_atom": 0.39, "unenhanced_sommerfeld_coefficient_mJ_per_K2_per_mol_of_atoms": 0.91, "density_g_per_cm3": 8.12, "volume_Å3_per_atom": 13.01, "magnetic_order": "ferrimagnetic", "kind_of_order_is_decided_in_this_method": true, "net_moment_μB_per_formula_unit": 0.66, "dimensions_of_bonding": 3, "is_polar": false, "nearest_neighbours_Å": {"V–Cr": 2.54, "V–V": 2.54, "V–Ru": 2.59}, "neighbours": {"V1": "8 V at 2.54 Å, 4 Cr at 2.96 Å and 2 Ru at 2.98 Å", "V2": "8 V (2 at 2.54 and 6 at 2.89 to 3.06 Å), 2 Cr at 2.54 Å and 4 Ru at 2.59 Å", "Cr": "12 V (8 at 2.54 and 4 at 2.96 Å) and 2 Ru at 2.97 Å", "Ru": "9 V (8 at 2.59 and 1 at 2.98 Å), 4 Ru at 2.96 Å and 1 Cr at 2.97 Å"}, "lowest_mixture_of_other_formulas": [{"formula": "V5Ru2", "space_group": "C2/m", "share_of_atoms": 0.875, "formation_energy_eV_per_atom": -0.361, "structure_is_by_analogy": true}, {"formula": "Cr", "share_of_atoms": 0.125}], "energy_above_that_mixture_meV_per_atom": 22}, "run_times": {"relaxation_and_ground_state": ["The learned potential PET-OMat, first guess at the structure, which DFT may not use (8 atoms): 8 s on 4 vCPUs (AMD EPYC).", "r²SCAN single point, 2 runs (8 atoms, spin-polarised): 24 s (100 k-points) and 1.9 min (400 k-points, light settings) on 4 vCPUs (AMD EPYC).", "r²SCAN single point, 8 runs (16 atoms, 256 k-points, spin-polarised, light settings): 49 s to 2.5 min each on 16 vCPUs (AMD EPYC), summing to 13 min.", "r²SCAN relaxation, 9 runs: from 9 s (8 atoms, 864 k-points, 4 steps) to 38 s (16 atoms, 196 k-points, spin-polarised, 5 steps) on 16 vCPUs (AMD EPYC), summing to 2.9 min.", "r²SCAN relaxation (8 atoms, 400 k-points, 6 steps): 18 s on 4 vCPUs (AMD EPYC).", "r²SCAN single point, 22 runs (8 atoms): from 11 s (512 k-points, light settings) to 52 s (512 k-points, spin-polarised, light settings) on 4 vCPUs (AMD EPYC), summing to 9.9 min.", "r²SCAN single point, 6 runs (16 atoms, spin-polarised): from 13 s (256 k-points, light settings) to 26 s (200 k-points, light settings) on 16 vCPUs (AMD EPYC), summing to 1.7 min.", "r²SCAN single point with band energies (8 atoms, 864 k-points, bands at 184 k-points, spin-polarised): 15 s on 16 vCPUs (AMD EPYC).", "Together these used 5.6 vCPU-hours."]}}